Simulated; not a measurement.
{"fragment": "chd", "formula": "C6H8", "covered_by": "F*, 10 in the cell, or 9.9 a nm²", "abbreviations": {"chd": "1,3-cyclohexadiene, C6H8"}, "face": "Rh(111)", "about": "Part of a network of reactions for the thermal atomic layer deposition of Rh on itself. The slab was cut from the crystal at rev-vdW-DF2's lattice (a = 3.811 Å), and is 6.6 Å thick, with its lowest 50% of atoms held. In rev-vdW-DF2's tests of this slab with Cl, CO and an adatom, a finer k-mesh than the energies' moved an energy of adsorption by up to 0.01 eV (0.6%), a wider cell (where the site was the same) by 0.04 eV (2.1%), and more held layers by 0.06 eV (3.0%), where the percentages are of those energies' mean size. The clean slab has no moment in rev-vdW-DF2, but r²SCAN+rVV10 has a magnetic state that is 3 meV an atom lower, which isn't used.", "method": "Plane-wave PAW DFT in our DFT code. rev-vdW-DF2 made the structures and vibrations, from starts that learned potentials proposed, and r²SCAN+rVV10, optB88-vdW and RPBE are single points on those structures. optB88-vdW is close kin to rev-vdW-DF2, so their agreement shows little. RPBE has no dispersion, so it binds large fragments too weakly, to the slab and to each other. A star marks what is adsorbed. Energies are electronic, with no zero-point energy unless they say so. PET-MAD ran with D3 dispersion. The slab is Rh64, with its lowest 32 atoms held, in a cell of 1.01 nm² by 25 Å, with a dipole correction. Its k-mesh is 2×2 shifted for structures and 3×3 shifted for energies, which are extrapolated from a Gaussian smearing of 0.2 eV. Each energy had a search for lower electronic states. rev-vdW-DF2's also tested for a magnet, and the other methods have spin only where it found one. In a bond or a structure the slab's atoms are marked (s) and the layer's (l), and z is from the slab's highest atom under the layer alone. Atoms count as bonded within 1.22 times the sum of their covalent radii plus 0.1 Å, and hollows of different stacking aren't told apart. Wavenumbers are with the slab held still, so by the reduced mass the stretch of a bond to one of its atoms is too low, by up to about half where that atom is much the lighter. The layer is held still too, so the stretch of a heavy atom's bond to one of its light atoms can be several times too low. The layer's copies are spectators, and whatever the equation names is added to them. Every structure has that same count, which stay whole on the slab but are arranged anew, and its energy is taken against the layer alone, as its own search arranged it, which needn't be the lowest way. What is added can squeeze the spectators into the rest of a small cell, which can cost more than on a wide face at this coverage. Only a metal atom that is added, bare or in a complex, may bond to spectators, and not if one of its ligands is their like. Any other bond to one counts as another species, and so as another step. Whether such a layer would form, or last at a process's temperature, isn't tested here.", "the_layer_alone_in_rev-vdW-DF2": {"copies_by_their_bonds": {"F to 2 Rh": 4, "F to 1 Rh": 3, "F to 3 Rh": 3}}, "known_errors": ["Against 9 binding energies of H, O and small molecules on Ru, Rh and Ir, derived from measurements, the mean absolute error was 0.33 eV (29% of the mean size) in rev-vdW-DF2, 0.49 (43%) in r²SCAN+rVV10, 0.33 (29%) in optB88-vdW and 0.29 (25%) in RPBE. In rev-vdW-DF2, all of them were too strong. RPBE's error is mostly that of NH₃ and two alkanes, which it binds too weakly or not at all. In rev-vdW-DF2, 7 differences between them of over 0.2 eV (0.61 on average) were 25% off, and 100% had the right sign. So rev-vdW-DF2 missed our pass mark (0.2 eV and 25%, with differences under 50% off and 85% right in sign). Trends between faces are barely tested. No measured case had a halogen, a precursor or a large ligand, or was on Mo or a compound.", "That check is of clean faces. Among spectators only two values were checked, water's binding among O on Ru and CO's barrier to burning among O on Rh (with 0.44 of a layer, against the measured 0.5), and the mean absolute error was 0.18 eV (20% of the mean size) in rev-vdW-DF2, 0.33 (37%) in r²SCAN+rVV10, 0.18 (21%) in optB88-vdW and 0.27 (30%) in RPBE. These are too few for a pass.", "A lower arrangement may exist. A fragment that is no step's reactant has seldom had such a start.", "Of 161 random states and tops on covered faces, a search twice as long from another seed found one lower by over 0.1 eV for 29 (18%), by 1.12 eV at most, and only a higher one for 25. It found one for 1 of the 2 that had none.", "In 14 random cases with no spin in the narrower cells, VASP's r²SCAN+rVV10 gave the saddles' heights over their two ends within 0.008 eV of this program's on average (1.0% of their mean size), and 0.04 eV at worst."], "search": "The learned potential PET-MAD relaxed 72 starts, and then 32 changes to the lowest. Some were set aside, as it bonded to a spectator (3 starts); it broke up (2 starts). Another learned potential relaxed the lowest again. DFT relaxed 6 of the proposed structures. The given state is from one that was taken from the path of a step.", "reaction": "chd(g) → chd*", "its_energy_eV": {"covered": {"rev-vdW-DF2": -2.63, "r²SCAN+rVV10": -2.89, "optB88-vdW": -2.53, "RPBE": -0.38, "range": "2.51 eV, 119% of their mean size (0.36 eV without RPBE)", "signs": "agree"}, "clean": {"rev-vdW-DF2": -2.4, "r²SCAN+rVV10": -2.81, "optB88-vdW": -2.3, "RPBE": -0.7}}, "rise_from_the_clean_face_eV": {"rev-vdW-DF2": -0.23, "r²SCAN+rVV10": -0.07, "optB88-vdW": -0.22, "RPBE": 0.32, "range": "0.55 eV, 262% of their mean size (0.16 eV without RPBE)", "signs": "differ, but only by RPBE's"}, "in_rev-vdW-DF2": {"bonded": "C to 1 Rh (×5); H to 1 Rh", "bonded_on_the_clean_face": "C to 1 Rh (×4)", "bonds_to_the_slab_Å": {"C1–Rh(s)": [2.31], "C3–Rh(s)": [2.15], "C5–Rh(s)": [2.31], "C7–Rh(s)": [2.34], "H8–Rh(s)": [1.78], "C13–Rh(s)": [2.23]}, "own_bonds_Å": {"C1–C3": 1.45, "C3–C5": 1.44, "C5–C7": 1.47, "C7–H8": 1.22, "C7–C10": 1.52, "C1–C13": 1.42, "C10–C13": 1.5}, "bader_charge_e": 0.64, "bader_charges_e": {"C1": -0.09, "C3": -0.09, "C5": -0.09, "C7": -0.07, "C10": 0.04, "C13": -0.07}, "work_function_eV": {"the_layer_alone": 7.8, "with_it": 6.44}, "wavenumbers_cm-1": "141 156 157 221 279 296 374 402 536 544 555 650 834 838 865 884 886 926 960 968 1004 1043 1061 1111 1118 1157 1260 1285 1325 1359 1374 1398 1426 1436 1770 2881 2971 3005 3032 3037 3047 3100", "to_the_nearest_spectators_Å": ["H8–F(l) 1.86", "H14–F(l) 2.08", "H4–F(l) 2.09"], "structure_Å": "C1 0.00 0.00 2.11; H2 0.94 -0.54 2.26; C3 -1.24 -0.76 2.07; H4 -1.23 -1.81 2.38; C5 -2.48 -0.04 2.12; H6 -3.39 -0.62 2.30; C7 -2.52 1.38 2.49; H8 -2.95 2.14 1.63; H9 -3.42 1.61 3.08; C10 -1.23 2.01 2.97; H11 -1.24 3.11 2.84; H12 -1.15 1.85 4.06; C13 -0.01 1.40 2.35; H14 0.94 1.87 2.58; Rh(s) 0.05 1.19 0.13; Rh(s) -1.30 -1.11 -0.05; Rh(s) -2.66 1.17 0.16; F(l) -3.88 3.73 1.88; F(l) 1.25 3.80 1.87; F(l) 0.19 -3.26 1.87"}, "run_times": ["a search for a fragment's layers with the learned potential PET-MAD (88 atoms): 1,709 s on 16 vCPUs (AMD EPYC).", "anneals by molecular dynamics, and relaxations with a learned potential, and not DFT (74 atoms): 104 s on one shared H100.", "relaxations with a learned potential, and not DFT, 2 runs (74 to 88 atoms): 1 s each on one shared H100.", "rev-vdW-DF2 relaxation of a slab in our DFT code, 10 runs (74 to 88 atoms): 43 to 481 s each on 16 vCPUs (AMD EPYC, Intel Xeon).", "rev-vdW-DF2 single point on a slab in our DFT code, with a search for lower electronic states, 4 runs (74 to 88 atoms): 21 to 682 s each on 16 vCPUs (AMD EPYC, Intel Xeon).", "a search for a fragment's poses with the learned potential PET-MAD (78 atoms): 771 s on 16 vCPUs (AMD EPYC).", "a search for a fragment's poses among spectators with the learned potential PET-MAD (88 atoms): 329 s on 16 vCPUs (Intel Xeon).", "r²SCAN+rVV10 single point on a slab in our DFT code, with a search for lower electronic states, 2 runs (74 to 88 atoms): 311 to 402 s each on 16 vCPUs (Intel Xeon).", "optB88-vdW single point on a slab in our DFT code, with a search for lower electronic states, 2 runs (74 to 88 atoms): 104 to 124 s each on 16 vCPUs (Intel Xeon).", "RPBE single point on a slab in our DFT code, with a search for lower electronic states, 2 runs (74 to 88 atoms): 49 to 83 s each on 16 vCPUs (AMD EPYC, Intel Xeon).", "rev-vdW-DF2 force constants of an adsorbate by finite differences in our DFT code, 3 runs (88 atoms): 427 to 1,685 s each on 16 vCPUs (AMD EPYC, Intel Xeon)."]}